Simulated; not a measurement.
{"formula": "HgZn2Se3", "space_group": "Cc", "property": "point defect", "of": {"defect": "interstitial Zn"}, "method": {"name": "r²SCAN+rVV10 supercell at one k-point, searched from several starting structures in PBEsol, corrected for its size, and set against HSE06's band edges", "program": "VASP 6.6.1, with our DFT code for the band edges and the permittivity, and pydefect 0.10.1 for the correction", "known_error": "This sort of defect wasn't checked systematically, but donors' levels deeper than 0.1 eV were 0.4 eV from measured ones on average, and anion vacancies' 0.6 eV; formation energies were 0.5 eV off for Schottky and Frenkel pairs, nearly all in halides, and a like calculation of neutral oxygen vacancies was 0.8 eV off."}, "notes": ["Charges from +2 to 0 were calculated, in a supercell of 48 atoms whose images lie 10.8 Å apart. There, at one mean-value k-point, away from Γ, VASP relaxed seven defect structures with PBEsol, and then, with r²SCAN+rVV10, the best at each charge that the defect held. A relaxation stops, often at its first step in the second functional, once it is predicted to gain under 4 meV more in the first or 8 meV in the second, and that gain is counted. One that runs out of steps may have up to 50 meV left. The size correction (after Kumagai and Oba) uses a static permittivity of 12.6 to 13.4 by axis.", "Only its likeliest places were calculated, so a lower one may have been missed. Only the nearest neighbours are listed, so longer bonds may be left out.", "The remaining notes are on the crystal's structure and ground state.", "Without spin–orbit coupling, a narrow gap in r²SCAN+rVV10 of a compound of Sb, Te, Hg or Tl can be too wide as well as too narrow.", "With spin–orbit coupling a gap in r²SCAN+rVV10 is usually too narrow, so it needn't be nearer the real one than the gap without."], "caution": "Some of these results are doubtful; see the notes after them.", "structure": {"cell": {"a": 7.094, "b": 12.335, "c": 7.073, "beta": 109.09}, "sites": [["Hg", "4a", 0, 0.0873, 0], ["Zn", "4a", 0.0025, 0.417, 0.0037], ["Zn", "4a", 0.0034, 0.2545, 0.5056], ["Se", "4a", 0.1055, 0.4184, 0.3698], ["Se", "4a", 0.1379, 0.2629, 0.8726], ["Se", "4a", 0.1405, 0.0947, 0.3961]], "relaxed_in": "r²SCAN+rVV10", "starting_structure": "a calculated one from the Alexandria database"}, "values": {"host_band_gap_eV": 1.44, "stable_charges": [2, 1, 0], "further_charges_may_be_stable": true, "transition_levels": [{"charges": "+2/+1", "above_valence_band_eV": 1.41, "below_conduction_band_eV": 0.03, "kind": "shallow donor"}, {"charges": "+1/0", "above_valence_band_eV": 1.43, "below_conduction_band_eV": 0.01, "kind": "shallow donor"}], "formation_energy_with_fermi_level_at_valence_band_top_eV": {"+2": 0.08, "+1": 1.49, "0": 2.92}, "formation_energy_with_fermi_level_in_mid_gap_eV": 1.52, "growth_for_these_energies": {"favours_the_defect": "most", "chemical_potentials_from_elements_at_0_K_eV": {"Zn": -1.15}, "in_equilibrium_with": ["the phases into which the crystal would decompose, in its place", "elemental Hg", "solid HgSe from the Materials Project", "solid ZnSe from the Materials Project"]}, "opposite_growth": {"chemical_potentials_from_elements_at_0_K_eV": {"Zn": -1.66}, "in_equilibrium_with": ["the phases into which the crystal would decompose, in its place", "elemental Se", "solid ZnSe from the Materials Project"], "adds_to_formation_energy_eV": 0.51}}, "ground_state": {"method": "r²SCAN+rVV10", "program": "our DFT code", "energy_above_hull_meV_per_atom": 15, "magnetic_order": "none"}, "notes_on_the_results": {"notes": ["Aligned by the mean electrostatic potential, HSE06's valence-band top lies 0.29 eV below r²SCAN+rVV10's, and its conduction-band bottom 0.28 eV above r²SCAN+rVV10's, whose gap is 0.87 eV with the supercell's settings. These values leave out spin–orbit coupling, which narrows the ground state's gap by 0.11 eV. Unless it is said below, a deep level stays put while those edges move, so its depth changes by that edge's shift.", "The level (+2/+1) is shallow: no deeper state of its electron was found by a search that began in PBEsol, and a hydrogen-like model with a calculated band mass of 0.099 free-electron masses binds it by roughly 0.033 eV. The level (+1/0) is shallow: no deeper state of its electron was found by a search that began in PBEsol, and a hydrogen-like model with a calculated band mass of 0.099 free-electron masses binds it by under 0.01 eV.", "At a charge of +2, it has 4 Se at 2.46 to 2.56 Å, 1 Zn at 3.00 Å and 1 Hg at 3.01 Å.", "At a charge of 0 it or the atoms near it can rearrange, but the best such structure that was found misses being stable by 0.63 eV where it comes nearest: it has 1 Hg at 2.43 Å, 3 Se at 2.51 to 2.77 Å and 2 Zn at 2.86 Å, and one Se atom has moved 1.0 Å off its site.", "These energies put the crystal 15 meV per atom above its competing phases of other formulas, which is within the functional's error, so it is taken as level with them, which narrows the chemical potentials' range or fixes them. From its element at 0 K, whatever else that would form, it costs 1.15 eV less.", "No run was made at a negative charge, since the search stops where PBEsol shows no level of the defect's own for more electrons, so such a state isn't ruled out."]}, "run_times": {"this_property": ["Our DFT code, r²SCAN single point, 2 runs (12 atoms): 14 s (36 k-points) and 34 s (135 k-points) on 4 vCPUs (AMD EPYC).", "Our DFT code, r²SCAN single point with band energies (12 atoms, 100 k-points, bands at 150 k-points): 22 s on 16 vCPUs (AMD EPYC).", "Our DFT code, r²SCAN single point with band energies, 2 runs (12 atoms): 22 s (4×4×4 k-mesh, bands at 4 k-points) and 26 s (100 k-points, bands at 5 k-points) on 4 vCPUs (AMD EPYC).", "Our DFT code, HSE06 single point (12 atoms, 4×4×4 k-mesh): 2.6 min on 16 vCPUs (AMD EPYC).", "Our DFT code, r²SCAN DFPT Γ-point phonons, permittivity and Born charges with their ground state (12 atoms, 100 k-points, further k-points of its own for the field's response): 3.1 min on 16 vCPUs (AMD EPYC).", "pydefect, finite-size charge corrections, 9 runs: 2 to 4 s each on 4 vCPUs, summing to 22 s.", "Its runs, timed or not, include those on the perfect crystal, and any on an element, but not those behind its hull of competing phases."]}}